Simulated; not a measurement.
{"formula": "Hf3GeO8", "space_group": "I-42m", "property": "point defect", "of": {"defect": "Hf on Ge's site"}, "method": {"name": "HSE06 supercell at one k-point, with the atoms held where r²SCAN left them after a search in PBEsol, and corrected for its size", "program": "VASP 6.6.1, with our DFT code for the band gap and the permittivities, and pydefect 0.10.1 for the correction", "known_error": "This sort of defect wasn't checked systematically, but donors' levels deeper than 0.1 eV were 0.3 eV from measured ones on average, and anion vacancies' 0.5 eV."}, "notes": ["Charges from +2 to −2 were calculated, in a supercell of 60 atoms whose images lie 9.5 Å apart. There, at one mean-value k-point, away from Γ, VASP relaxed 15 defect structures with PBEsol, and then, with r²SCAN, the best at each charge that the defect held. A relaxation stops, often at its first step in the second functional, once it is predicted to gain under 4 meV more in the first or 8 meV in the second, and that gain is counted. One that runs out of steps may have up to 50 meV left. The size correction (after Kumagai and Oba) uses a static permittivity of 15 to 26 by axis.", "Where Hf has a partly filled d or f shell, its levels are less sure, since its structures and spins are r²SCAN's, and a hybrid too can misplace such a shell.", "An electron that might trap itself beside it wasn't sought. This Hf has no valence electron left to give once the defect's charge is 0, so at +2 the further holes are on the host's atoms, some of which may have formed a new bond. Only the nearest neighbours are listed, so longer bonds may be left out.", "The remaining notes are on the crystal's structure and ground state.", "The gap in r²SCAN is typically 20 to 30% too narrow, by our tests."], "caution": "Some of these results are doubtful; see the notes after them.", "structure": {"cell": {"a": 4.984, "c": 10.442}, "sites": [["Hf", "2a", 0, 0, 0], ["Hf", "4d", 0, 0.5, 0.25], ["Ge", "2b", 0, 0, 0.5], ["O", "8i", 0.1966, 0.1966, 0.1599], ["O", "8i", 0.2148, 0.2148, 0.4113]], "relaxed_in": "r²SCAN", "starting_structure": "a calculated one from the Materials Project"}, "values": {"host_band_gap_eV": 6.38, "stable_charges": null, "transition_levels": [{"charges": "+2/0", "above_valence_band_eV": 0.68, "below_conduction_band_eV": 5.71}, {"charges": "0/-2", "above_valence_band_eV": null, "below_conduction_band_eV": null}]}, "ground_state": {"method": "r²SCAN", "program": "our DFT code", "energy_above_hull_meV_per_atom": 12, "magnetic_order": "none"}, "notes_on_the_results": {"notes": ["VASP then ran HSE06 on five of the defect's structures and on the perfect cell, with the atoms held. Those are the states that were stable in r²SCAN or might become so, and the hybrid hasn't tested any other charge. The valence-band top is the perfect cell's highest level, moved by r²SCAN's step from its k-point to the true top, and the gap of 6.4 eV is HSE06's by our DFT code. These values leave out spin–orbit coupling, which narrows the ground state's gap by 0.04 eV.", "The study in r²SCAN has these doubts. At a charge of −2, but for the move of the conduction-band bottom to HSE06's, electrons are bound hardly more deeply than in the perfect crystal, if at all, and may lie on the host. So that charge isn't counted. Whether a charge more negative than 0 is stable isn't known, since that turns on an energy that this method can't give. The hybrid ran only on its structures, so a level beside a charge of −2 isn't settled here either.", "As the Fermi level rises through the gap, the defect's charge seems to go from +2 to 0, then −2. (+2/0) lies 0.68 eV above the valence-band top and 5.71 eV below the conduction-band bottom. It takes more than one electron at once (negative U), and there the charge +1 lies 0.39 eV higher. (0/−2) isn't settled, and came out 5.06 eV above the valence-band top and 1.32 eV below the conduction-band bottom. It takes more than one electron at once (negative U), and there the charge −1 lies 0.64 eV higher.", "Counting from the valence-band top, the study from r²SCAN's energies, in the same gap, has (+2/0) at 0.55 eV; (0/−2) at 5.07 eV. Not all of that study's levels are settled.", "At a charge of 0, it has 4 O at 1.98 Å, where Ge had 4 O at 1.77 Å. At a charge of −2, it has 5 O at 1.98 to 2.38 Å, where Ge had 4 O at 1.77 Å. At a charge of +2, it has 6 O at 1.97 to 2.37 Å, where Ge had 4 O at 1.77 Å, and lies 0.3 Å off the site, and one O atom has moved 1.1 Å off its site.", "At a charge of +2, HSE06 leaves a force of 1.2 eV/Å, net of any in the perfect cell, on an atom, so that state might gain up to some tenths of an eV by relaxing.", "In the study in r²SCAN, the last hole at a charge of +2 is bound hardly more deeply, if at all, than one that traps itself in the perfect crystal, which gains 0.49 eV with its self-interaction avoided. So it may belong or pass to the host, and that charge may not be stable. HSE06 often makes so wide a gap too narrow, by a few tenths of an eV or, in the widest, by over 2 eV, so levels may lie further from one edge or both than is given, and one just inside the true gap may be missed."]}, "run_times": {"this_property": ["Our DFT code, HSE06 single point with band energies (12 atoms, 75 k-points, bands at 6 k-points): 70 s on 16 vCPUs (AMD EPYC).", "Our DFT code, r²SCAN single point with band energies (12 atoms, 147 k-points, bands at 4 k-points): 12 s on 4 vCPUs (Intel Xeon Platinum 8259CL).", "Our DFT code, r²SCAN DFPT Γ-point phonons, permittivity and Born charges with their ground state (12 atoms, 75 k-points, further k-points of its own for the field's response): 65 s on 4 vCPUs (Intel Xeon 6975P-C).", "pydefect, finite-size charge corrections, 22 runs: 2 to 4 s each on 4 vCPUs, summing to 61 s.", "Its runs, timed or not, include those on the perfect crystal, and the semilocal search for the defect's structures."]}}